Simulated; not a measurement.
{"formula": "AgPdGaF6", "space_group": "P4_2nm", "property": "magnetic ground state among collinear orders", "method": {"name": "r²SCAN", "program": "dft", "known_error": "On insulators without a U in our tests, it told rightly whether a magnet has a net moment or is an antiferromagnet in 124 of 135, missed measured ordered moments by 0.4 μB on average, and gave an order to 9 of 22 that really have none. Its competing phases and elements may have used any of our builds. Put on one zero, their energies agreed within 0.13 meV per atom in nine of ten, but about one magnetic run in fifty ended in another state."}, "notes": ["The moments are spins alone, and a site's is that within a sphere whose radius is about 0.4 of its atom's shortest bond.", "A label such as F1 counts that element's sites, in the structure's order."], "caution": "Some of these results are doubtful; see the notes after them.", "values": {"magnetic_order": "antiferromagnetic", "kind_of_order_is_decided_in_this_method": true, "net_moment_μB_per_formula_unit": 0.0, "site_moments_μB": {"Pd": [1.43, -1.43], "F1": [0.07, -0.07], "F2": [0.05, -0.05], "F3": [0.05, -0.05]}, "list_of_orders": [{"order": "the ground state's order (spins opposed in half of the Pd–Pd pairs at 5.03 Å and half at 6.05 Å)", "energy_meV_per_magnetic_atom": -1.6}, {"order": "parallel spins", "energy_meV_per_magnetic_atom": 0}, {"order": "spins opposed in all of the Pd–Pd pairs at 5.03 Å and half at 6.05 Å", "energy_meV_per_magnetic_atom": 0.2}, {"order": "spins opposed in none of the Pd–Pd pairs at 5.03 Å and half at 6.05 Å", "energy_meV_per_magnetic_atom": 0.9}]}, "structure": {"cell": {"a": 5.027, "c": 9.797}, "sites": [["Ag", "2a", 0, 0, 0], ["Pd", "2a", 0, 0, 0.3255], ["Ga", "2a", 0, 0, 0.6639], ["F", "4c", 0.1726, 0.1726, 0.5134], ["F", "4c", 0.1943, 0.1943, 0.798], ["F", "4c", 0.2345, 0.2345, 0.1752]], "relaxed_in": "r²SCAN", "starting_structure": "a calculated one from the Alexandria database"}, "ground_state": {"method": "r²SCAN", "program": "dft", "energy_above_hull_meV_per_atom": 54}, "notes_on_the_results": {"notes": ["By their coarse meshes of k-points, the list's energies can be several meV off.", "Spins are opposed in half of the Pd–Pd pairs at 5.03 Å and in half at 6.05 Å. The spins form (100) layers 2.5 Å apart, two up and two down.", "This is the lowest state found from eight collinear starts. The list's distances and energies, per Pd, are from rougher runs with fewer k-points, on the structure relaxed from parallel spins. With the full k-points, and relaxed only where that promised a gain, this state lies 1.6 meV per Pd below parallel spins. Relaxing this order promised next to no gain, so its structure is the one to which the parallel start relaxed. The list leaves out further states, from +1.7 up.", "Without a U, the gap in r²SCAN of a compound with moments on an open d shell can be several times too narrow."]}}